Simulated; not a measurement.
{"series": "Ions by the loss of F from RuFₙ, in the gas", "what_changes": "the number of F ligands, n", "about": "These values are gathered from the members' own records, and the series may have further members that aren't given here. A pair of members is compared in the methods that have both. The methods disagree on it if two put it in opposite orders, each by more than any stated margin, and it's otherwise too close to tell if one is within that margin. Signs are counted likewise. A percentage is null where the mean size is within the margin. Agreement between methods doesn't show that they're right.", "quantities": [{"quantity": "the threshold at 0 K of dissociative attachment, with the electron on what is lost, in eV", "methods_and_checks": ["A threshold is the least energy that an electron has to bring for the parts at rest, with no barrier or resonance calculated, and a negative one means that the step gives out energy. Single points in PySCF, in a triple-zeta basis with diffuse functions (quadruple zeta for CCSD(T)), on ωB97X-D3(BJ) structures, with a shared spin–orbit shift and, unless the value is vertical, zero-point energy. A member may never have been made. Each ion has the lowest form that any start reached. Other isomers weren't searched for, and may lie lower. Thresholds of attachment aren't checked against measurements."], "members": [{"member": "e⁻ + RuF → Ru + F⁻", "note": "The spin–orbit shift, which is only rough for a transition metal's ions, is 0.17 eV for this value. One determinant may give only part of the spin–orbit lowering of the free Ru, so thresholds that produce it may be too high.", "ωB97M-V": 1.22, "PBE0-D3(BJ)": 0.98, "r²SCAN-D4": 1.09, "B2GP-PLYP-D3(BJ)": 0.91, "CCSD(T)": 0.92}, {"member": "e⁻ + RuF2 → RuF + F⁻", "ωB97M-V": 1.7, "PBE0-D3(BJ)": 1.93, "r²SCAN-D4": 2.15, "B2GP-PLYP-D3(BJ)": 1.83, "CCSD(T)": 2.0}, {"member": "e⁻ + RuF3 → RuF2 + F⁻", "ωB97M-V": -0.14, "PBE0-D3(BJ)": -0.05, "r²SCAN-D4": 0.2, "B2GP-PLYP-D3(BJ)": -0.25, "CCSD(T)": -0.24}, {"member": "e⁻ + RuF4 → RuF3 + F⁻", "ωB97M-V": -0.06, "PBE0-D3(BJ)": 0.24, "r²SCAN-D4": 0.68, "B2GP-PLYP-D3(BJ)": 0.09, "CCSD(T)": 0.16}, {"member": "e⁻ + RuF5 → RuF4 + F⁻", "ωB97M-V": -0.85, "PBE0-D3(BJ)": -0.67, "r²SCAN-D4": -0.24, "B2GP-PLYP-D3(BJ)": -0.76, "CCSD(T)": -0.87}, {"member": "e⁻ + RuF6 → RuF5 + F⁻", "ωB97M-V": -1.79, "PBE0-D3(BJ)": -1.52, "r²SCAN-D4": -0.89, "B2GP-PLYP-D3(BJ)": -1.41}], "agreement": {"margin": 0.05, "all methods": {"on_each_member's_sign": {"agree": 4, "disagree": 2}, "on_each_pair's_order": {"agree": 15, "disagree": 0}}, "PBE0-D3(BJ) against ωB97M-V": {"on_each_member's_sign": {"agree": 4, "disagree": 1, "too_close_to_tell": 1}, "on_each_pair's_order": {"agree": 15, "disagree": 0}, "mean_difference": 0.138, "mean_absolute_difference_as_percent_of_the_mean_size": 22.7, "mean_absolute_difference_in_changes_between_members_as_percent_of_their_mean_size": 13.9}, "r²SCAN-D4 against ωB97M-V": {"on_each_member's_sign": {"agree": 4, "disagree": 2}, "on_each_pair's_order": {"agree": 15, "disagree": 0}, "mean_difference": 0.485, "mean_absolute_difference_as_percent_of_the_mean_size": 55.0, "mean_absolute_difference_in_changes_between_members_as_percent_of_their_mean_size": 27.4}, "B2GP-PLYP-D3(BJ) against ωB97M-V": {"on_each_member's_sign": {"agree": 5, "disagree": 1}, "on_each_pair's_order": {"agree": 15, "disagree": 0}, "mean_difference": 0.055, "mean_absolute_difference_as_percent_of_the_mean_size": 20.3, "mean_absolute_difference_in_changes_between_members_as_percent_of_their_mean_size": 18.0}, "CCSD(T) against ωB97M-V": {"on_each_member's_sign": {"agree": 4, "disagree": 1}, "on_each_pair's_order": {"agree": 10, "disagree": 0}, "mean_difference": 0.02, "mean_absolute_difference_as_percent_of_the_mean_size": 23.7, "mean_absolute_difference_in_changes_between_members_as_percent_of_their_mean_size": 23.5}}}, {"quantity": "the threshold at 0 K of dissociative ionisation, in eV", "methods_and_checks": ["A threshold is the least energy that an electron has to bring for the parts at rest, with no barrier or resonance calculated, and a negative one means that the step gives out energy. Single points in PySCF, in a triple-zeta basis with diffuse functions (quadruple zeta for CCSD(T)), on ωB97X-D3(BJ) structures, with a shared spin–orbit shift and, unless the value is vertical, zero-point energy. A member may never have been made. Each ion has the lowest form that any start reached. Other isomers weren't searched for, and may lie lower. The check that follows covers only the members that are marked as within it. On 16 measured thresholds of dissociative ionisation (of halomethanes, three hydrides and three carbonyls), ωB97M-V is off by a mean of 0.25 eV (2.1%), which passes the limit of 3% that was set beforehand, as do its trends."], "members": [{"member": "e⁻ + RuF → Ru⁺ + F + 2 e⁻", "note": "One determinant may give only part of the spin–orbit lowering of the free Ru⁺, so thresholds that produce it may be too high.", "ωB97M-V": 11.44, "PBE0-D3(BJ)": 11.51, "r²SCAN-D4": 11.89, "B2GP-PLYP-D3(BJ)": 11.42, "CCSD(T)": 11.47}, {"member": "e⁻ + RuF2 → RuF⁺ + F + 2 e⁻", "ωB97M-V": 13.35, "PBE0-D3(BJ)": 13.36, "r²SCAN-D4": 13.6, "B2GP-PLYP-D3(BJ)": 13.4, "CCSD(T)": 13.48}, {"member": "e⁻ + RuF3 → RuF2⁺ + F + 2 e⁻", "ωB97M-V": 13.48, "PBE0-D3(BJ)": 13.48, "r²SCAN-D4": 13.7, "B2GP-PLYP-D3(BJ)": 13.51, "CCSD(T)": 13.6}, {"member": "e⁻ + RuF4 → RuF3⁺ + F + 2 e⁻", "note": "The methods disagree on the spin of RuF3⁺: the quintet is lower in PBE0-D3(BJ) and r²SCAN-D4, by up to 0.10 eV. The relaxed RuF3⁺ is taken as the triplet in every method.", "ωB97M-V": 13.99, "PBE0-D3(BJ)": 14.06, "r²SCAN-D4": 14.31, "B2GP-PLYP-D3(BJ)": 14.03, "CCSD(T)": 14.19}, {"member": "e⁻ + RuF5 → RuF4⁺ + F + 2 e⁻", "note": "The methods disagree on the spin of RuF4⁺: the quartet is lower in r²SCAN-D4, by up to 0.04 eV. The relaxed RuF4⁺ is taken as the doublet in every method.", "ωB97M-V": 14.06, "PBE0-D3(BJ)": 14.16, "r²SCAN-D4": 14.44, "B2GP-PLYP-D3(BJ)": 14.13, "CCSD(T)": 14.24}, {"member": "e⁻ + RuF6 → RuF5⁺ + F + 2 e⁻", "ωB97M-V": 13.89, "PBE0-D3(BJ)": 13.84, "r²SCAN-D4": 14.11, "B2GP-PLYP-D3(BJ)": 13.92}], "agreement": {"margin": 0.05, "all methods": {"on_each_member's_sign": {"agree": 6, "disagree": 0}, "on_each_pair's_order": {"agree": 14, "disagree": 0, "too_close_to_tell": 1}}, "PBE0-D3(BJ) against ωB97M-V": {"on_each_member's_sign": {"agree": 6, "disagree": 0}, "on_each_pair's_order": {"agree": 15, "disagree": 0}, "mean_difference": 0.0333, "mean_absolute_difference_as_percent_of_the_mean_size": 0.4, "mean_absolute_difference_in_changes_between_members_as_percent_of_their_mean_size": 6.6}, "r²SCAN-D4 against ωB97M-V": {"on_each_member's_sign": {"agree": 6, "disagree": 0}, "on_each_pair's_order": {"agree": 15, "disagree": 0}, "mean_difference": 0.307, "mean_absolute_difference_as_percent_of_the_mean_size": 2.3, "mean_absolute_difference_in_changes_between_members_as_percent_of_their_mean_size": 11.0}, "B2GP-PLYP-D3(BJ) against ωB97M-V": {"on_each_member's_sign": {"agree": 6, "disagree": 0}, "on_each_pair's_order": {"agree": 15, "disagree": 0}, "mean_difference": 0.0333, "mean_absolute_difference_as_percent_of_the_mean_size": 0.3, "mean_absolute_difference_in_changes_between_members_as_percent_of_their_mean_size": 3.4}, "CCSD(T) against ωB97M-V": {"on_each_member's_sign": {"agree": 5, "disagree": 0}, "on_each_pair's_order": {"agree": 9, "disagree": 0, "too_close_to_tell": 1}, "mean_difference": 0.132, "mean_absolute_difference_as_percent_of_the_mean_size": 1.0, "mean_absolute_difference_in_changes_between_members_as_percent_of_their_mean_size": 6.8}}}, {"quantity": "the threshold at 0 K of dissociative attachment, with the electron on what remains, in eV", "methods_and_checks": ["A threshold is the least energy that an electron has to bring for the parts at rest, with no barrier or resonance calculated, and a negative one means that the step gives out energy. Single points in PySCF, in a triple-zeta basis with diffuse functions (quadruple zeta for CCSD(T)), on ωB97X-D3(BJ) structures, with a shared spin–orbit shift and, unless the value is vertical, zero-point energy. A member may never have been made. Each ion has the lowest form that any start reached. Other isomers weren't searched for, and may lie lower. Thresholds of attachment aren't checked against measurements."], "members": [{"member": "e⁻ + RuF → Ru⁻ + F", "note": "ωB97M-V is 0.37 eV from CCSD(T) for this value, so the main value is unsure. The spin–orbit shift, which is only rough for a transition metal's ions, is 0.16 eV for this value. Its own record has more doubts.", "ωB97M-V": 3.61, "PBE0-D3(BJ)": 3.42, "r²SCAN-D4": 3.54, "B2GP-PLYP-D3(BJ)": 3.41, "CCSD(T)": 3.23}, {"member": "e⁻ + RuF2 → RuF⁻ + F", "ωB97M-V": 3.91, "PBE0-D3(BJ)": 3.9, "r²SCAN-D4": 3.99, "B2GP-PLYP-D3(BJ)": 3.86, "CCSD(T)": 3.77}, {"member": "e⁻ + RuF3 → RuF2⁻ + F", "ωB97M-V": 1.18, "PBE0-D3(BJ)": 1.34, "r²SCAN-D4": 1.61, "B2GP-PLYP-D3(BJ)": 1.11, "CCSD(T)": 1.1}, {"member": "e⁻ + RuF4 → RuF3⁻ + F", "ωB97M-V": 0.29, "PBE0-D3(BJ)": 0.67, "r²SCAN-D4": 1.3, "B2GP-PLYP-D3(BJ)": 0.43, "CCSD(T)": 0.39}, {"member": "e⁻ + RuF5 → RuF4⁻ + F", "note": "CCSD(T) is unsure, since its triples move it by 0.78 eV for this value.", "ωB97M-V": -2.09, "PBE0-D3(BJ)": -1.7, "r²SCAN-D4": -0.98, "B2GP-PLYP-D3(BJ)": -1.84, "CCSD(T)": -2.03}, {"member": "e⁻ + RuF6 → RuF5⁻ + F", "note": "ωB97M-V lies 0.40 eV outside the other functionals' range for this value, so the main value is unsure. In smaller compounds of transition metals where it did so, CCSD(T) usually lay towards the others. The triplet of RuF5⁻ lies too close to its quintet to be sure of its spin.", "ωB97M-V": -3.26, "PBE0-D3(BJ)": -2.86, "r²SCAN-D4": -1.83, "B2GP-PLYP-D3(BJ)": -2.68}], "agreement": {"margin": 0.05, "all methods": {"on_each_member's_sign": {"agree": 6, "disagree": 0}, "on_each_pair's_order": {"agree": 15, "disagree": 0}}, "PBE0-D3(BJ) against ωB97M-V": {"on_each_member's_sign": {"agree": 6, "disagree": 0}, "on_each_pair's_order": {"agree": 15, "disagree": 0}, "mean_difference": 0.188, "mean_absolute_difference_as_percent_of_the_mean_size": 10.7, "mean_absolute_difference_in_changes_between_members_as_percent_of_their_mean_size": 8.1}, "r²SCAN-D4 against ωB97M-V": {"on_each_member's_sign": {"agree": 6, "disagree": 0}, "on_each_pair's_order": {"agree": 15, "disagree": 0}, "mean_difference": 0.665, "mean_absolute_difference_as_percent_of_the_mean_size": 28.8, "mean_absolute_difference_in_changes_between_members_as_percent_of_their_mean_size": 20.7}, "B2GP-PLYP-D3(BJ) against ωB97M-V": {"on_each_member's_sign": {"agree": 6, "disagree": 0}, "on_each_pair's_order": {"agree": 15, "disagree": 0}, "mean_difference": 0.108, "mean_absolute_difference_as_percent_of_the_mean_size": 9.0, "mean_absolute_difference_in_changes_between_members_as_percent_of_their_mean_size": 9.4}, "CCSD(T) against ωB97M-V": {"on_each_member's_sign": {"agree": 5, "disagree": 0}, "on_each_pair's_order": {"agree": 10, "disagree": 0}, "mean_difference": -0.088, "mean_absolute_difference_as_percent_of_the_mean_size": 6.9, "mean_absolute_difference_in_changes_between_members_as_percent_of_their_mean_size": 7.6}}}]}